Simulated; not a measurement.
{"formula": "Sr4Se3S", "space_group": "R-3m", "property": "point defect", "of": {"defect": "La on Sr's site", "site": ["Sr", "6c", 0, 0, 0.3757]}, "method": {"name": "HSE06 supercell at one k-point, with the atoms held where r²SCAN+rVV10 left them after a search in PBEsol, and corrected for its size", "program": "VASP 6.6.1, with our DFT code for the band gap and the permittivities, and pydefect 0.10.1 for the correction"}, "notes": ["Only the nearest neighbours are listed, so longer bonds may be left out.", "The remaining notes are on the crystal's structure and ground state.", "The gap in r²SCAN+rVV10 is typically 20 to 30% too narrow, by our tests."], "caution": "Some of these results are doubtful; see the notes after them.", "values": {"host_band_gap_eV": 3.09, "stable_charges": null, "transition_levels": [{"charges": "+1/0", "above_valence_band_eV": null, "below_conduction_band_eV": null}]}, "structure": {"cell": {"a": 4.373, "c": 42.869}, "sites": [["Sr", "6c", 0, 0, 0.127], ["Sr", "6c", 0, 0, 0.3757], ["Se", "3a", 0, 0, 0], ["Se", "6c", 0, 0, 0.2486], ["S", "3b", 0, 0, 0.5]], "relaxed_in": "r²SCAN+rVV10", "starting_structure": "a calculated one from the Materials Project"}, "ground_state": {"method": "r²SCAN+rVV10", "program": "our DFT code", "energy_above_hull_meV_per_atom": 4, "magnetic_order": "none"}, "notes_on_the_results": {"notes": ["Charges from +1 to −3 were calculated, in a supercell of 56 atoms whose images lie 11.6 Å apart. There, at one mean-value k-point, away from Γ, VASP relaxed 19 defect structures with PBEsol, and then, with r²SCAN+rVV10, the best at each charge that the defect held. A relaxation stops, often at its first step in the second functional, once it is predicted to gain under 4 meV more in the first or 8 meV in the second, and that gain is counted. One that runs out of steps may have up to 50 meV left. The size correction (after Kumagai and Oba) uses a static permittivity of 10.2. Of two sites it is on the one that is lowest at a charge of +1, by 0.00 eV in PBEsol. Its other charges were started only there, and on another site its levels may differ.", "VASP then ran HSE06 on three of the defect's structures and on the perfect cell, with the atoms held. Those are the states that were stable in r²SCAN or might become so, with any other spin that lay lowest in PBEsol but that neither of the two could hold, and the hybrid hasn't tested any other charge. The valence-band top is the perfect cell's highest level, moved by r²SCAN's step from its k-point to the true top, and the gap of 3.1 eV is HSE06's by our DFT code.", "The study in r²SCAN has these doubts. At a charge of 0 the electron settles on La, whose empty 4f levels r²SCAN puts too low, so that charge's energy and levels aren't settled. The hybrid ran only on its structures, so a level beside a charge of 0 isn't settled here either.", "As the Fermi level rises through the gap, the defect's charge seems to go from +1 to 0. (+1/0) is shallow: no deeper state of its electron was found, and a hydrogen-like model with a calculated band mass of 0.39 free-electron masses binds it by roughly 0.051 eV. No negative state was found to be stable in the gap (but no starting structure put a second electron into the first one's distortion).", "Counting from the valence-band top, the study from r²SCAN+rVV10's energies, in the same gap, has (+1/0) at 2.94 eV. That study's energy at a charge of 0 isn't plain r²SCAN's, whose self-interaction tends to spread a carrier. The trapped electron's energy is taken from its orbital, as calculated in the same structure without that carrier. Not all of that study's levels are settled.", "At a charge of +1, it has 6 Se at 3.02 Å, where Sr had 6 Se at 3.11 Å.", "Where La has a partly filled d or f shell, its levels are less sure, since its structures and spins come from semilocal functionals, and a hybrid too can misplace such a shell. At a charge of −1 the extra electrons spread widely from each of the search's usual starting structures that settled in PBEsol, whose conduction band lies too low. So three distorted starting structures were relaxed again at a k-point where that band lies 0.22 eV higher. None gave a settled structure with those electrons localised in the gap. A DX centre isn't ruled out.", "HSE06 often makes so wide a gap too narrow, by a few tenths of an eV or, in the widest, by over 2 eV, so levels may lie further from one edge or both than is given, and one just inside the true gap may be missed."], "on_the_method": {"known_error": "Twenty donors' levels were 0.13 eV from measured ones on average, but the eight deeper than 0.1 eV were 0.3 off and the worst 1.2."}}, "run_times": {"this_property": ["Our DFT code, r²SCAN single point, 2 runs (8 atoms): 5 s (49 k-points) and 12 s (196 k-points) on 4 vCPUs (AMD EPYC).", "Our DFT code, r²SCAN single point with band energies, 2 runs (8 atoms, 49 k-points): 9 s (bands at 9 k-points) and 11 s (bands at 41 k-points) on 4 vCPUs (AMD EPYC).", "Our DFT code, HSE06 single point with band energies (8 atoms, 49 k-points, bands at 1 k-point): 26 s on 16 vCPUs (AMD EPYC).", "Our DFT code, r²SCAN single point with band energies (8 atoms, 100 k-points, bands at 4 k-points): 16 s on 4 vCPUs (Intel Xeon).", "Our DFT code, r²SCAN DFPT Γ-point phonons, permittivity and Born charges with their ground state (8 atoms, 49 k-points, further k-points of its own for the field's response): 14 s on 16 vCPUs (AMD EPYC).", "pydefect, finite-size charge corrections, 28 runs: 2 to 4 s each on 4 vCPUs, summing to 72 s.", "Its runs, timed or not, include those on the perfect crystal, and the semilocal search for the defect's structures."]}}